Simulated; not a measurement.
{"formula": "YbCd6", "space_group": "I23", "property": "cell", "units": {"volume": "Å³ per atom", "a": "Å"}, "notes": ["A calculated cell leaves out zero-point and thermal expansion, unless its method names them.", "In the real crystal, the Cd₄ tetrahedron at the centre of each cluster takes several orientations at random. Here they all have the same idealised one, with corners on the threefold axes.", "A method without structure_from relaxed the crystal itself. Its time sums all of its runs on this crystal, with any search of magnetic orders. A method with structure_from starts from that ground state, whose runs its time leaves out, and so does one with relaxed_again_from, which then relaxes the crystal by its own method. Runs on elements and free atoms, which many crystals share, are mostly left out too. Machines differ, so like runs' times can differ severalfold. K-points are counted before symmetry."], "calculated": {"the local density approximation": [{"method": "LDA", "program": "our DFT code", "values": {"volume": 20.77, "a": 15.168}, "vCPU_hours": 28, "longest_run": "Our DFT code, LDA single point with band energies (84 atoms, 3×3×3 k-mesh, bands at 25 k-points): 53 min on 16 vCPUs (AMD EPYC)"}], "GGAs": [{"method": "BLYP", "program": "our DFT code", "values": {"volume": 25.91, "a": 16.327}, "vCPU_hours": 25, "longest_run": "Our DFT code, BLYP relaxation (84 atoms, 3×3×3 k-mesh, 6 steps): 35 min on 16 vCPUs (Intel Xeon)"}, {"method": "PBE", "program": "our DFT code", "values": {"volume": 23.54, "a": 15.815}, "vCPU_hours": 17, "longest_run": "Our DFT code, PBE relaxation (84 atoms, 3×3×3 k-mesh, 6 steps): 19 min on 16 vCPUs (AMD EPYC)"}, {"method": "PBEsol", "program": "our DFT code", "notes": ["PBEsol puts Yb's filled 4f levels too high, which narrows the gap of a compound of divalent Yb or closes it, and its volume can be 10% too small."], "values": {"volume": 21.81, "a": 15.416}, "vCPU_hours": 16, "longest_run": "Our DFT code, PBEsol single point with band energies (84 atoms, 3×3×3 k-mesh, bands at 25 k-points): 18 min on 16 vCPUs (AMD EPYC)"}, {"method": "revPBE", "program": "our DFT code", "values": {"volume": 24.5, "a": 16.026}, "vCPU_hours": 23, "longest_run": "Our DFT code, revPBE single point with band energies (84 atoms, 3×3×3 k-mesh, bands at 25 k-points): 31 min on 16 vCPUs (AMD EPYC)"}, {"method": "RPBE", "program": "our DFT code", "values": {"volume": 24.9, "a": 16.113}, "vCPU_hours": 23, "longest_run": "Our DFT code, RPBE single point with band energies (84 atoms, 3×3×3 k-mesh, bands at 25 k-points): 32 min on 16 vCPUs (AMD EPYC)"}], "GGAs with dispersion forces": [{"method": "PBE+D3", "program": "our DFT code", "values": {"volume": 22.18, "a": 15.504}, "vCPU_hours": 17, "longest_run": "Our DFT code, PBE+D3 single point with band energies (84 atoms, 3×3×3 k-mesh, bands at 25 k-points): 21 min on 16 vCPUs (AMD EPYC)"}, {"method": "revPBE+D3", "program": "our DFT code", "values": {"volume": 21.82, "a": 15.419}, "vCPU_hours": 16, "longest_run": "Our DFT code, revPBE+D3 single point with band energies (84 atoms, 3×3×3 k-mesh, bands at 25 k-points): 21 min on 16 vCPUs (AMD EPYC)"}], "meta-GGAs": [{"method": "r²SCAN", "program": "our DFT code", "values": {"volume": 22.58, "a": 15.596}, "vCPU_hours": 38, "longest_run": "Our DFT code, r²SCAN single point with density of states (84 atoms, 3×3×3 k-mesh, 6×6×6 k-mesh for the density of states): 37 min on 16 vCPUs (AMD EPYC)"}, {"method": "r²SCAN+D3", "program": "our DFT code", "values": {"volume": 22.0, "a": 15.462}, "vCPU_hours": 39, "longest_run": "Our DFT code, r²SCAN+D3 relaxation (84 atoms, 3×3×3 k-mesh, 6 steps): 50 min on 16 vCPUs (Intel Xeon)"}, {"method": "r²SCAN+D4", "program": "our DFT code", "values": {"volume": 22.25, "a": 15.52}, "vCPU_hours": 31, "longest_run": "Our DFT code, r²SCAN+D4 relaxation (84 atoms, 3×3×3 k-mesh, 6 steps): 31 min on 16 vCPUs (AMD EPYC)"}, {"method": "r²SCAN+rVV10", "program": "our DFT code", "values": {"volume": 22.06, "a": 15.476}, "vCPU_hours": 31, "longest_run": "Our DFT code, r²SCAN+rVV10 relaxation (84 atoms, 3×3×3 k-mesh, 6 steps): 29 min on 16 vCPUs (AMD EPYC)"}], "hybrid functionals": [{"method": "HSE06", "program": "our DFT code", "values": {"volume": 23.46, "a": 15.797}, "vCPU_hours": 339, "longest_run": "Our DFT code, HSE06 relaxation (84 atoms, 2×2×2 k-mesh, 5 steps): 8.9 h on 32 vCPUs (Intel Xeon)"}, {"method": "HSE06+D3", "program": "our DFT code", "values": {"volume": 21.71, "a": 15.394}, "vCPU_hours": 182, "longest_run": "Our DFT code, HSE06+D3 relaxation (84 atoms, 2×2×2 k-mesh, 6 steps): 5.0 h on 32 vCPUs (AMD EPYC)"}, {"method": "HSEsol", "program": "our DFT code", "values": {"volume": 22.25, "a": 15.52}, "vCPU_hours": 161, "longest_run": "Our DFT code, HSEsol relaxation (84 atoms, 2×2×2 k-mesh, 6 steps): 4.3 h on 32 vCPUs (AMD EPYC)"}, {"method": "PBE0", "program": "our DFT code", "values": {"volume": 23.31, "a": 15.762}, "vCPU_hours": 234, "longest_run": "Our DFT code, PBE0 relaxation (84 atoms, 2×2×2 k-mesh, 5 steps): 6.5 h on 32 vCPUs (AMD EPYC)"}, {"method": "r²SCAN0", "program": "our DFT code", "values": {"volume": 22.8, "a": 15.647}, "vCPU_hours": 240, "longest_run": "Our DFT code, r²SCAN0 relaxation (84 atoms, 2×2×2 k-mesh, 6 steps): 6.8 h on 32 vCPUs (AMD EPYC)"}, {"method": "r²SCANh", "program": "our DFT code", "values": {"volume": 22.69, "a": 15.62}, "vCPU_hours": 289, "longest_run": "Our DFT code, r²SCANh relaxation (84 atoms, 2×2×2 k-mesh, 4 steps): 8.1 h on 32 vCPUs (Intel Xeon)"}]}, "without_a_value": [{"methods": ["B3LYP in our DFT code", "AM05 in VASP", "BEEF-vdW in VASP", "vdW-DF2 in VASP", "rev-vdW-DF2 in VASP", "optB86b-vdW in VASP", "optB88-vdW in VASP", "vdW-DF-cx in VASP", "vdW-DF3-opt2 in VASP", "rVV10 in VASP", "LAK in VASP", "r²SCAN in VASP", "SCAN in VASP", "revTPSS in VASP", "MS2 in VASP", "OFR2 in VASP"], "why": "It gave no result. It was stopped before it finished."}], "notes_on_the_results": {"notes": ["The starting structure is one of 1971 from the Crystallography Open Database, in which we moved one misplaced Cd site, with 84 atoms in the primitive cell."]}}